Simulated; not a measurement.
{"formula": "KErP2S7", "space_group": "P2_1/c", "property": "Bader charges", "method": {"name": "r²SCAN, with Bader's analysis of the density", "program": "our DFT code", "known_error": "In our tests on ten compounds of lanthanides with 4f in the core, our DFT code's charge on the lanthanide was 0.03 to 0.08 e higher than VASP's, and no other element's differed by more."}, "notes": ["Sites are numbered by element in the order of the structure's list, and are given only where an element's atoms differ by 0.05 e or more.", "A Bader charge is not an oxidation state: in a salt it's usually smaller, and in an alloy it also counts how the atoms share the space.", "Our own script averages the atoms' charges, and gives any maximum of the density on a bond between two like atoms of a non-metal or metalloid to those atoms.", "The remaining notes are on the crystal's structure and ground state.", "Er is calculated as trivalent, with its 4f electrons held in the core, so their moment and levels are left out. Its PAW file is pslibrary's, regenerated with an added f projector that was set by agreement with VASP.", "The gap in r²SCAN is usually too narrow, but the 4f levels that are left out, above all Pr's and Tb's, can really lie inside a wide gap, and make the real one narrower still."], "values": {"mean_charges_e": {"K": 0.86, "Er": 2.0, "P": 1.65, "S": -0.88}, "charges_of_unlike_sites_e": {"S1": -0.93, "S2": -0.92, "S3": -0.96, "S4": -0.61, "S5": -0.9, "S6": -0.92, "S7": -0.92}, "mean_basin_volumes_Å3": {"K": 22.6, "Er": 15.1, "P": 10.0, "S": 29.6}}, "structure": {"cell": {"a": 9.577, "b": 12.34, "c": 8.977, "beta": 90.15}, "sites": [["K", "4e", 0.1093, 0.1901, 0.1294], ["Er", "4e", 0.3584, 0.6429, 0.6076], ["P", "4e", 0.2255, 0.6063, 0.976], ["P", "4e", 0.323, 0.0341, 0.8015], ["S", "4e", 0.1306, 0.7118, 0.1139], ["S", "4e", 0.1319, 0.5575, 0.7876], ["S", "4e", 0.1739, 0.5319, 0.4307], ["S", "4e", 0.2572, 0.0487, 0.5762], ["S", "4e", 0.3544, 0.1921, 0.8542], ["S", "4e", 0.4077, 0.6796, 0.9188], ["S", "4e", 0.5, 0.5545, 0.3211]], "relaxed_in": "r²SCAN", "starting_structure": "a calculated one from the Materials Project"}, "ground_state": {"method": "r²SCAN", "program": "our DFT code", "energy_above_hull_meV_per_atom": 0, "magnetic_order_without_4f_moments": "none"}, "run_times": {"this_property": ["Our DFT code, r²SCAN single point with Bader charges (44 atoms, 36 k-points): 44 s on 16 vCPUs (AMD EPYC)."]}}